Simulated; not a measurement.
{"material": "amorphous La₆₆Al₃₄ oxynitride with 16% N", "nominal_atomic_percent": {"Al": 14.23, "La": 27.63, "N": 9.3, "O": 48.84}, "how_its_cells_were_made": "The learned potential PET-MAD-S 1.6 cooled 6 melts of about 98 atoms (starting temperature 3600 to 4100 K) at 79 to 91 K/ps, with its pressure corrected to DFT's, to 45% of their starting temperature, and then to 300 K in a few ps. VASP, in r²SCAN+rVV10 without spin, then relaxed each glass's atoms and volume at 0 K. Springs kept the hot anions from pairing. So fast a quench leaves more disorder than a real glass has, and the composition may really crystallise or unmix.", "cell": "Number 3 of 6. One cell's values scatter about the glass's.", "atoms_in_the_cell": {"Al": 14, "La": 27, "N": 9, "O": 48}, "structure": {"method": "A learned potential's quench, last relaxed in r²SCAN+rVV10 by our DFT code.", "cubic_cell_side_angstrom": 11.471, "positions_angstrom": {"Al": [[1.14, 0.51, 8.82], [9.57, 10.2, 4.27], [3.17, 8.26, 1.28], [4.67, 10.79, 0.94], [4.97, 2.23, 0.51], [2.7, 2.63, 7.36], [2.94, 10.49, 3.69], [0.33, 8.09, 11.13], [5.7, 2.92, 6.64], [4.59, 5.06, 4.72], [9.71, 5.14, 3.73], [4.26, 0.15, 6.74], [7.42, 0.81, 0.9], [8.78, 7.22, 8.25]], "La": [[6.18, 11.45, 3.98], [0.84, 5.07, 1.87], [0.17, 8.2, 7.2], [3.01, 9.72, 9.23], [10.53, 1.81, 3.22], [7.63, 5.38, 6.0], [6.22, 0.13, 9.28], [3.06, 2.46, 3.47], [2.11, 2.65, 10.88], [6.65, 4.24, 9.85], [7.14, 3.81, 2.88], [4.06, 8.51, 5.86], [4.45, 5.31, 1.07], [11.1, 4.92, 9.05], [1.27, 11.04, 1.05], [7.41, 9.63, 6.82], [0.44, 8.19, 3.45], [9.98, 2.37, 11.3], [6.61, 7.77, 2.92], [3.54, 5.65, 8.1], [6.22, 8.02, 10.48], [9.1, 9.69, 1.22], [9.8, 10.68, 9.34], [0.66, 4.09, 5.53], [1.17, 0.01, 5.73], [8.84, 1.87, 6.44], [9.04, 5.97, 0.39]], "N": [[2.71, 0.8, 7.81], [3.99, 11.39, 4.91], [9.34, 3.8, 4.93], [2.06, 9.19, 4.74], [1.6, 4.01, 8.03], [4.86, 10.08, 7.64], [6.39, 10.97, 1.65], [5.84, 3.66, 4.99], [3.43, 9.91, 2.03]], "O": [[9.84, 4.39, 2.08], [3.83, 0.93, 0.73], [2.9, 4.66, 4.46], [0.35, 1.66, 0.99], [11.16, 1.44, 9.26], [6.51, 1.79, 11.19], [8.74, 0.23, 11.31], [7.41, 9.72, 9.46], [1.72, 0.34, 3.35], [8.25, 0.3, 8.0], [0.61, 10.41, 8.11], [0.08, 7.2, 9.64], [4.78, 10.16, 10.73], [1.86, 0.16, 10.37], [2.28, 6.98, 2.11], [10.56, 10.77, 2.87], [8.42, 11.36, 5.0], [8.66, 8.99, 3.39], [10.72, 9.45, 5.36], [6.86, 4.97, 0.69], [2.55, 7.83, 7.72], [11.23, 6.03, 4.06], [7.37, 7.39, 7.2], [8.14, 6.6, 9.74], [4.43, 3.42, 10.8], [7.16, 3.54, 7.53], [6.12, 9.22, 4.77], [0.3, 4.2, 11.14], [9.91, 6.16, 7.37], [4.3, 3.4, 7.59], [5.32, 5.79, 3.26], [2.18, 2.32, 5.69], [5.19, 2.88, 2.11], [2.05, 8.59, 11.35], [8.32, 1.81, 2.03], [0.76, 3.27, 3.42], [4.75, 6.18, 6.1], [9.04, 4.05, 10.16], [5.04, 6.04, 9.81], [10.91, 1.46, 5.55], [4.79, 7.64, 0.94], [7.75, 7.89, 0.83], [2.64, 3.79, 1.35], [8.18, 6.04, 3.64], [11.01, 9.7, 11.22], [9.53, 8.8, 8.01], [10.98, 7.35, 1.07], [5.75, 1.16, 6.82]]}}, "density": {"method": "The volume that VASP's r²SCAN+rVV10 gave after the learned potential's quench.", "known_error": "It was 4% from the measured density (root mean square) in 45 oxide glasses and dense films.", "g_per_cm3": 5.52}, "thermal_conductivity": {"method": "Calculated by the harmonic theory of Allen and Feldman, in r²SCAN+rVV10 without spin, by our plane-wave PAW DFT code. That relaxed the cell's atoms again at its volume, to 0.003 eV/Å, and found its force constants by perturbation theory, at 500 eV and Γ. They were interpolated to 4×4×4 wavevectors, with the long-ranged forces of the Born charges. A mode's diffusivity sums its couplings to the others by the heat flux, and we gave that sum's delta function a Gaussian's standard deviation of 0.98 meV, which is four spacings of the lower half of the modes. The modes have Bose–Einstein statistics, and the structure is frozen at every temperature. Anharmonicity, the long free paths of sound waves, any electrons' heat and a film's interfaces are left out.", "known_error": "It usually reads low, and it failed its check on films. For about 55 bulk oxide glasses at room temperature, it gave a median 0.8 of the measured value, and 0.65 to 1.1 for eight in ten. About a quarter of those were measured as diffusivities, which we multiplied by our own heat capacities. For 19 oxide and nitride films the median was 0.8 too, but that range was 0.5 to 1.6, and it predicted the changes between one laboratory's films no better than assuming none. In–Zn and In–Ga–Zn oxides read 0.45 to 0.75, and no oxide of Hf or Zr could be checked. Other temperatures are nearly unchecked, and the cold values can be much lower still, as Si₃N₄'s was at 100 K.", "at_300_k_w_per_m_k": 0.715, "along_x_y_and_z_at_300_k_w_per_m_k": [0.774, 0.681, 0.692], "by_temperature_w_per_m_k": {"100 K": 0.382, "150 K": 0.517, "200 K": 0.61, "250 K": 0.672, "300 K": 0.715, "400 K": 0.768, "500 K": 0.796, "600 K": 0.813}}, "dielectric_response": {"method": "Perturbation theory in r²SCAN+rVV10 by our DFT code, on a shifted 2×2×2 mesh, with the ions' part from the harmonic modes at Γ. One soft mode can dominate that part in a cell.", "known_error": "These weren't themselves checked against measurements. In 356 oxide cells both constants were a median 2% above those of a method in VASP, whose static constant erred by about 25% against measured oxides. That one was 1.6 to 1.8 times too high for five of nine films with much La or Zr, and only 0.4 to 0.6 of the four highest measured constants, those of Nb₂O₅, SrTa₂O₆, LaLuO₃ and a bismuth borate.", "electronic_dielectric_constant": 4.26, "static_dielectric_constant": 20.8, "mean_born_charges_e": {"Al": 2.53, "La": 4.02, "N": -2.82, "O": -2.47}}, "run_times": ["r²SCAN+rVV10 relaxation, perturbation theory with a field and Allen–Feldman sums in our DFT code (98 atoms): 552 s on 16 vCPUs (AMD EPYC)."]}